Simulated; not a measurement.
{"formula": "Zr4InC2", "space_group": "R-3m", "property": "plasma frequency and Fermi velocity", "method": {"name": "r²SCAN", "program": "The DFT code and BoltzTraP2 26.3.1", "known_error": "In our tests on 28 metals, its plasma frequencies missed the measured ones by 13% in the median and were mostly too high, most of all in the magnets Fe and FeSn, at 1.7 and 2.6 times the measured."}, "notes": ["BoltzTraP2 interpolated the bands from 165 irreducible k-points. The sums over the Fermi surface are at 300 K, without spin–orbit coupling. The plasma frequency is Drude's, unscreened. All electrons are taken to have one mean free path λ, which isn't calculated. Correlations that make electrons heavier are left out."], "structure": {"cell": {"a": 3.345, "c": 38.879}, "sites": [["Zr", "6c", 0, 0, 0.1298], ["Zr", "6c", 0, 0, 0.2682], ["In", "3a", 0, 0, 0], ["C", "6c", 0, 0, 0.4299]], "relaxed_in": "r²SCAN", "starting_structure": "a calculated one from the Alexandria database"}, "values": {"plasma_frequency_eV": 3.59, "rms_fermi_velocity_1e5_m_per_s": 5.47, "resistivity_times_mean_free_path_1e-16_ohm_m2": 21.3, "lowest_plasma_frequency_eV": 1.89, "highest_plasma_frequency_eV": 4.19, "resistivity_times_mean_free_path_along_best_axis_1e-16_ohm_m2": 15.8, "resistivity_times_mean_free_path_along_worst_axis_1e-16_ohm_m2": 72.9}, "ground_state": {"method": "r²SCAN", "program": "dft", "energy_above_hull_meV_per_atom": 37, "magnetic_order": "none"}, "notes_on_the_results": {"notes": ["The plasma frequency is 4.19 eV in the ab plane and 1.89 along c, with a root mean square of 3.59. On their own k-mesh, these sums have 0.30 states per eV and atom at the Fermi level.", "The resistivity times λ is 15.8 × 10⁻¹⁶ Ω m² in the ab plane and 72.9 along c, with a harmonic mean of 21.3."]}, "run_times": {"this_property": ["r²SCAN single point with band energies, 2 runs (7 atoms, 361 k-points): 13 s (bands at 72 k-points) and 18 s (bands at 165 k-points) on 4 vCPUs (AMD EPYC).", "r²SCAN single point with band energies (7 atoms, 361 k-points, bands at 320 k-points): 7 s on 16 vCPUs (AMD EPYC).", "BoltzTraP2, band interpolation and Boltzmann transport, 2 runs (7 atoms, 4 bands): 5 s (72 irreducible k-points) and 5 s (165 irreducible k-points) on 4 vCPUs (AMD EPYC).", "Together these used 4.6 vCPU-minutes."]}}